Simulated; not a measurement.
{"series": "A free film of HfO2 with faces that come from the fluorite cube's {111}, 10 layers of cations thick, at its crystal's own lattice, bare", "what_changes": "the phase and its face", "about": "These values are gathered from the members' own records, and the series may have further members that aren't given here. A pair of members is compared in the methods that have both. The methods disagree on it if two put it in opposite orders, each by more than any stated margin, and it's otherwise too close to tell if one is within that margin. Signs are counted likewise. A percentage is null where the mean size is within the margin. Agreement between methods doesn't show that they're right.", "quantities": [{"quantity": "the mean surface energy of its two faces, in J/m²", "methods_and_checks": ["Single points, in VASP unless another code is named, on r²SCAN+rVV10 structures that the learned potential PET-MAD searched, at 0 K with static nuclei. One-shot HSE06 is HSE06's energy and levels on r²SCAN+rVV10's orbitals, without self-consistency. r²SCAN+rVV10's bare surface energies, as means over Wulff shapes, against 17 measured on oxides, nearly all by calorimetry on powders: 28% off on average (our mark is 25%), and 7 are too large in size; the changes between them are 79% off (mark 50%), and 37 of 49 go the right way. This missed our marks. The measurements disagree too: monoclinic ZrO2 has 3.45 J/m² by its heat of solution (Radha et al., 2009), and 1.93 by that of adsorbing water (Drazin and Castro, 2015). r²SCAN+rVV10's shifts of the outer atoms, against 18 from diffraction on TiO2, Al2O3, MgO and ZnO: 64% off on average (our mark is 40%), and 12 are too large in size; 16 of 18 have the right sign. This missed our marks. A search with twice the effort, from another seed, found a lower form, by over 0.02 J/m², in 0 of 40 bare films that keep their phase. The largest gain was 0.00 J/m², or 0% of their mean surface energy. The records give the forms so found, but a film with no such start may have missed as much."], "members": [{"member": "monoclinic (P2₁/c), (-111)", "r²SCAN+rVV10": 1.503, "r²SCAN": 1.257, "PBEsol": 1.174, "LDA": 1.395, "one-shot HSE06": 1.123}, {"member": "monoclinic (P2₁/c), (111)", "r²SCAN+rVV10": 1.73, "r²SCAN": 1.485, "PBEsol": 1.4, "LDA": 1.643, "one-shot HSE06": 1.35}, {"member": "polar orthorhombic (Pca2₁), (111)", "note": "Its faces have over 11 μC/cm² of uncancelled charge. A triplet of the film was tried, and didn't converge."}, {"member": "tetragonal (P4₂/nmc), (101)", "r²SCAN+rVV10": 1.557, "r²SCAN": 1.314, "PBEsol": 1.241, "LDA": 1.476, "one-shot HSE06": 1.196}], "agreement": {"margin": 0.02, "all methods": {"on_each_member's_sign": {"agree": 3, "disagree": 0}, "on_each_pair's_order": {"agree": 3, "disagree": 0}}, "r²SCAN against r²SCAN+rVV10": {"on_each_member's_sign": {"agree": 3, "disagree": 0}, "on_each_pair's_order": {"agree": 3, "disagree": 0}, "mean_difference": -0.245, "mean_absolute_difference_as_percent_of_the_mean_size": 15.3, "mean_absolute_difference_in_changes_between_members_as_percent_of_their_mean_size": 1.3}, "PBEsol against r²SCAN+rVV10": {"on_each_member's_sign": {"agree": 3, "disagree": 0}, "on_each_pair's_order": {"agree": 3, "disagree": 0}, "mean_difference": -0.325, "mean_absolute_difference_as_percent_of_the_mean_size": 20.4, "mean_absolute_difference_in_changes_between_members_as_percent_of_their_mean_size": 6.2}, "LDA against r²SCAN+rVV10": {"on_each_member's_sign": {"agree": 3, "disagree": 0}, "on_each_pair's_order": {"agree": 3, "disagree": 0}, "mean_difference": -0.092, "mean_absolute_difference_as_percent_of_the_mean_size": 5.8, "mean_absolute_difference_in_changes_between_members_as_percent_of_their_mean_size": 11.9}, "one-shot HSE06 against r²SCAN+rVV10": {"on_each_member's_sign": {"agree": 3, "disagree": 0}, "on_each_pair's_order": {"agree": 3, "disagree": 0}, "mean_difference": -0.374, "mean_absolute_difference_as_percent_of_the_mean_size": 23.4, "mean_absolute_difference_in_changes_between_members_as_percent_of_their_mean_size": 8.4}}}, {"quantity": "the film's energy over the compound's usual crystal, in meV per cation", "methods_and_checks": ["Single points, in VASP unless another code is named, on r²SCAN+rVV10 structures that the learned potential PET-MAD searched, at 0 K with static nuclei. One-shot HSE06 is HSE06's energy and levels on r²SCAN+rVV10's orbitals, without self-consistency. r²SCAN+rVV10's bare surface energies, as means over Wulff shapes, against 17 measured on oxides, nearly all by calorimetry on powders: 28% off on average (our mark is 25%), and 7 are too large in size; the changes between them are 79% off (mark 50%), and 37 of 49 go the right way. This missed our marks. The measurements disagree too: monoclinic ZrO2 has 3.45 J/m² by its heat of solution (Radha et al., 2009), and 1.93 by that of adsorbing water (Drazin and Castro, 2015). r²SCAN+rVV10's shifts of the outer atoms, against 18 from diffraction on TiO2, Al2O3, MgO and ZnO: 64% off on average (our mark is 40%), and 12 are too large in size; 16 of 18 have the right sign. This missed our marks. A search with twice the effort, from another seed, found a lower form, by over 0.02 J/m², in 0 of 40 bare films that keep their phase. The largest gain was 0.00 J/m², or 0% of their mean surface energy. The records give the forms so found, but a film with no such start may have missed as much."], "members": [{"member": "monoclinic (P2₁/c), (-111)", "r²SCAN+rVV10": 204.3, "r²SCAN": 170.9, "PBEsol": 159.7, "LDA": 189.7, "one-shot HSE06": 152.7}, {"member": "monoclinic (P2₁/c), (111)", "r²SCAN+rVV10": 262.3, "r²SCAN": 225.2, "PBEsol": 212.3, "LDA": 249.1, "one-shot HSE06": 204.7}, {"member": "polar orthorhombic (Pca2₁), (111)", "note": "Its faces have over 11 μC/cm² of uncancelled charge. A triplet of the film was tried, and didn't converge.", "r²SCAN+rVV10": 319.4, "r²SCAN": 297.5, "PBEsol": 285.0, "LDA": 309.8, "one-shot HSE06": 284.4}, {"member": "tetragonal (P4₂/nmc), (101)", "r²SCAN+rVV10": 345.0, "r²SCAN": 330.9, "PBEsol": 307.9, "LDA": 320.5, "one-shot HSE06": 322.4}], "agreement": {"margin": 3.0, "all methods": {"on_each_member's_sign": {"agree": 4, "disagree": 0}, "on_each_pair's_order": {"agree": 6, "disagree": 0}}, "r²SCAN against r²SCAN+rVV10": {"on_each_member's_sign": {"agree": 4, "disagree": 0}, "on_each_pair's_order": {"agree": 6, "disagree": 0}, "mean_difference": -26.6, "mean_absolute_difference_as_percent_of_the_mean_size": 9.4, "mean_absolute_difference_in_changes_between_members_as_percent_of_their_mean_size": 16.8}, "PBEsol against r²SCAN+rVV10": {"on_each_member's_sign": {"agree": 4, "disagree": 0}, "on_each_pair's_order": {"agree": 6, "disagree": 0}, "mean_difference": -41.5, "mean_absolute_difference_as_percent_of_the_mean_size": 14.7, "mean_absolute_difference_in_changes_between_members_as_percent_of_their_mean_size": 11.3}, "LDA against r²SCAN+rVV10": {"on_each_member's_sign": {"agree": 4, "disagree": 0}, "on_each_pair's_order": {"agree": 6, "disagree": 0}, "mean_difference": -15.5, "mean_absolute_difference_as_percent_of_the_mean_size": 5.5, "mean_absolute_difference_in_changes_between_members_as_percent_of_their_mean_size": 9.6}, "one-shot HSE06 against r²SCAN+rVV10": {"on_each_member's_sign": {"agree": 4, "disagree": 0}, "on_each_pair's_order": {"agree": 6, "disagree": 0}, "mean_difference": -41.7, "mean_absolute_difference_as_percent_of_the_mean_size": 14.7, "mean_absolute_difference_in_changes_between_members_as_percent_of_their_mean_size": 25.4}}}, {"quantity": "the film's gap, in eV", "methods_and_checks": ["Single points, in VASP unless another code is named, on r²SCAN+rVV10 structures that the learned potential PET-MAD searched, at 0 K with static nuclei. One-shot HSE06 is HSE06's energy and levels on r²SCAN+rVV10's orbitals, without self-consistency. The crystals' ionisation energies in HSE06, one-shot or self-consistent, against 9 from photoemission on oxides and GaN: 7% off on average (our mark is 10%), and 3 are too large in size; the changes between them are 71% off (mark 50%), and 24 of 27 go the right way. This missed our marks. A search with twice the effort, from another seed, found a lower form, by over 0.02 J/m², in 0 of 40 bare films that keep their phase. The largest gain was 0.00 J/m², or 0% of their mean surface energy. The records give the forms so found, but a film with no such start may have missed as much. One-shot gaps are wider than self-consistent ones by 10% in TiO2, 32% in CeO2, and within 5% of them in our other compounds that had both."], "members": [{"member": "monoclinic (P2₁/c), (-111)", "r²SCAN+rVV10": 4.13, "one-shot HSE06": 5.35}, {"member": "monoclinic (P2₁/c), (111)", "r²SCAN+rVV10": 4.39, "one-shot HSE06": 5.6}, {"member": "polar orthorhombic (Pca2₁), (111)", "note": "Its faces have over 11 μC/cm² of uncancelled charge. A triplet of the film was tried, and didn't converge.", "r²SCAN+rVV10": 0.39, "one-shot HSE06": 1.56}, {"member": "tetragonal (P4₂/nmc), (101)", "r²SCAN+rVV10": 4.73, "one-shot HSE06": 5.95}], "agreement": {"margin": 0.05, "one-shot HSE06 against r²SCAN+rVV10": {"on_each_member's_sign": {"agree": 4, "disagree": 0}, "on_each_pair's_order": {"agree": 6, "disagree": 0}, "mean_difference": 1.2, "mean_absolute_difference_as_percent_of_the_mean_size": 35.3, "mean_absolute_difference_in_changes_between_members_as_percent_of_their_mean_size": 1.2}}}, {"quantity": "the crystal's ionisation energy through the film's faces, as their mean, in eV", "methods_and_checks": ["Single points, in VASP unless another code is named, on r²SCAN+rVV10 structures that the learned potential PET-MAD searched, at 0 K with static nuclei. One-shot HSE06 is HSE06's energy and levels on r²SCAN+rVV10's orbitals, without self-consistency. The crystals' ionisation energies in HSE06, one-shot or self-consistent, against 9 from photoemission on oxides and GaN: 7% off on average (our mark is 10%), and 3 are too large in size; the changes between them are 71% off (mark 50%), and 24 of 27 go the right way. This missed our marks. A search with twice the effort, from another seed, found a lower form, by over 0.02 J/m², in 0 of 40 bare films that keep their phase. The largest gain was 0.00 J/m², or 0% of their mean surface energy. The records give the forms so found, but a film with no such start may have missed as much. One-shot gaps are wider than self-consistent ones by 10% in TiO2, 32% in CeO2, and within 5% of them in our other compounds that had both."], "members": [{"member": "monoclinic (P2₁/c), (-111)", "r²SCAN+rVV10": 7.3, "one-shot HSE06": 8.03}, {"member": "monoclinic (P2₁/c), (111)", "r²SCAN+rVV10": 7.39, "one-shot HSE06": 8.13}, {"member": "polar orthorhombic (Pca2₁), (111)", "note": "Its faces have over 11 μC/cm² of uncancelled charge. A triplet of the film was tried, and didn't converge."}, {"member": "tetragonal (P4₂/nmc), (101)", "r²SCAN+rVV10": 7.62, "one-shot HSE06": 8.33}], "agreement": {"margin": 0.05, "one-shot HSE06 against r²SCAN+rVV10": {"on_each_member's_sign": {"agree": 3, "disagree": 0}, "on_each_pair's_order": {"agree": 3, "disagree": 0}, "mean_difference": 0.727, "mean_absolute_difference_as_percent_of_the_mean_size": 9.8, "mean_absolute_difference_in_changes_between_members_as_percent_of_their_mean_size": 9.4}}}, {"quantity": "the mean surface stress, in N/m", "methods_and_checks": ["Single points, in VASP unless another code is named, on r²SCAN+rVV10 structures that the learned potential PET-MAD searched, at 0 K with static nuclei. One-shot HSE06 is HSE06's energy and levels on r²SCAN+rVV10's orbitals, without self-consistency. It hasn't been checked against measurements. A search with twice the effort, from another seed, found a lower form, by over 0.02 J/m², in 0 of 40 bare films that keep their phase. The largest gain was 0.00 J/m², or 0% of their mean surface energy. The records give the forms so found, but a film with no such start may have missed as much."], "members": [{"member": "monoclinic (P2₁/c), (-111)", "r²SCAN+rVV10": 3.23}, {"member": "monoclinic (P2₁/c), (111)", "r²SCAN+rVV10": 3.48}, {"member": "polar orthorhombic (Pca2₁), (111)", "note": "Its faces have over 11 μC/cm² of uncancelled charge. A triplet of the film was tried, and didn't converge."}, {"member": "tetragonal (P4₂/nmc), (101)", "r²SCAN+rVV10": 5.7}]}]}